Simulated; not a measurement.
{"formula": "Pd8SnP2", "space_group": "C2/m", "property": "orbital make-up of the electronic states", "method": {"name": "r²SCAN, with Löwdin's projections of the states", "program": "our DFT code", "known_error": "In our tests on 61 crystals, our DFT code and VASP agreed within 0.05 eV on a centre and 1 point on a share nine times in ten, but another choice of orbitals often changes a share by 10 to 60% of itself, and typically moves a centre by 0.1 eV, or by 0.3 for an early metal's d and 0.7 for a metal's p."}, "notes": ["Our DFT code projects the states on free atoms' orbitals, made orthogonal by Löwdin's method, and our own script averages over energy, so counts and shares are approximate.", "A shell's centre is the mean energy of the middle 80% of its filled states, over all its element's atoms, and its marks are the means around their 10% and 90% points. Its count includes its share of the bonds, so a formally empty shell has one too.", "Energies are from the Fermi level, and states are counted down to −12 eV, or −17 for Sn 5s, Sn 5p and P 3p. A shell may have gaps between its marks, so its centre is a mean and needn't be a level. Weight in a distant band can pull a mark far out, and the centre too.", "Densities of states are of both spins, and are converged to about 5%, except beside narrow peaks and in dips. Those at the Fermi level are averaged over about 0.1 eV, so beside a steep edge they take in its tail.", "The rest of the states lies in shells that aren't named, such as most elements' outer s, or in no orbital, as between the atoms. Most metals' empty p shells aren't projected on, so their neighbours' counts and shares take in part of that weight.", "These states are calculated without spin–orbit coupling, which would split Sn 5p."], "values": {"filled_shells": {"Pd 4d": {"electrons_per_atom": 9.2, "centre_eV": -3.26, "lower_mark_eV": -5.5, "upper_mark_eV": -1.5}, "Sn 5s": {"electrons_per_atom": 1.4, "centre_eV": -8.19, "lower_mark_eV": -9.2, "upper_mark_eV": -2.1}, "Sn 5p": {"electrons_per_atom": 2.6, "centre_eV": -3.88, "lower_mark_eV": -5.8, "upper_mark_eV": -0.7}, "P 3p": {"electrons_per_atom": 3.4, "centre_eV": -5.51, "lower_mark_eV": -7.2, "upper_mark_eV": -1.1}}, "states_at_the_fermi_level_per_eV_per_atom": 0.38, "mean_states_per_eV_per_atom_in_ranges_from_the_fermi_level": {"−1.5 to 0 eV": 0.6, "−0.3 to 0 eV": 0.37, "0 to 0.3 eV": 0.36, "0 to 1.5 eV": 0.34}, "shares_at_the_fermi_level_percent": {"Pd 4d": 50, "P 3p": 19, "Sn 5p": 13, "Sn 5s": 2, "the rest": 16}, "states_at_the_fermi_level_per_eV_per_atom_of_its_element": {"Pd 4d": 0.26, "Sn 5s": 0.064, "Sn 5p": 0.53, "P 3p": 0.41}}, "structure": {"cell": {"a": 7.372, "b": 10.797, "c": 4.377, "beta": 104.65}, "sites": [["Pd", "4g", 0, 0.2485, 0], ["Pd", "4i", 0.3818, 0, 0.1899], ["Pd", "8j", 0.1949, 0.1315, 0.5907], ["Sn", "2a", 0, 0, 0], ["P", "4h", 0, 0.3228, 0.5]], "relaxed_in": "r²SCAN", "starting_structure": "a calculated one from the Alexandria database"}, "ground_state": {"method": "r²SCAN", "program": "our DFT code", "energy_above_hull_meV_per_atom": 21, "magnetic_order": "none"}, "notes_on_the_results": {"notes": ["Within 1.5 eV of the Fermi level the density of states, per eV and atom and averaged over about 0.1 eV, is highest (1.28) at −1.35 eV. Within 1.5 eV of the Fermi level it is lowest (0.29) at +0.40 eV."]}, "run_times": {"this_property": ["Our DFT code, r²SCAN single point with density of states (11 atoms, 324 k-points, 1,936-point k-mesh for the density of states): 49 s on 16 vCPUs (AMD EPYC)."]}}